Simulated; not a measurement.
{"formula": "Li2YbGeO2S2", "space_group": "C2", "property": "orbital make-up of the electronic states", "method": {"name": "r²SCAN, with Löwdin's projections of the states", "program": "our DFT code", "known_error": "In our tests on 61 crystals, our DFT code and VASP agreed within 0.05 eV on a centre and 1 point on a share nine times in ten, but another choice of orbitals often changes a share by 10 to 60% of itself, and typically moves a centre by 0.1 eV, or by 0.3 for an early metal's d and 0.7 for a metal's p."}, "notes": ["Our DFT code projects the states on free atoms' orbitals, made orthogonal by Löwdin's method, and our own script averages over energy, so counts and shares are approximate.", "A shell's centre is the mean energy of the middle 80% of its filled states, over all its element's atoms, and its marks are the means around their 10% and 90% points. Its count includes its share of the bonds, so a formally empty shell has one too.", "What a shell has below the lowest energy that is counted, as in the 2s bands of N, O and F, is left out, so its count can be short.", "Energies are from the valence-band top, and states are counted down to −12 eV, or −17 for Ge 4s. A shell may have gaps between its marks, so its centre is a mean and needn't be a level. Weight in a distant band can pull a mark far out, and the centre too.", "The shares of the highest filled and the lowest empty state are means over any states that are degenerate with them. Those within 0.3 eV can differ, since a flatter band nearby can outweigh that state.", "The d shell of Yb is wide enough to take in part of the neighbours' states, so its weight in the filled states can be too high.", "These states are calculated without spin–orbit coupling, which would split Yb 4f, and could mix or swap the make-up of the band edges.", "The remaining notes are on the crystal's structure and ground state.", "r²SCAN binds trivalent Yb too weakly, by about 0.6 eV for each Yb atom beyond its usual error, and divalent YbCl₂ by 0.4, in our tests against measurement.", "r²SCAN puts ytterbium's filled 4f states too high, so the real gap may be much wider than r²SCAN's.", "The ground state's two gaps alone don't show whether spin–orbit coupling has inverted the bands.", "With spin–orbit coupling a gap in r²SCAN is usually too narrow, unless the bands are inverted, so it needn't be nearer the real one than the gap without."], "caution": "Some of these results are doubtful; see the notes after them.", "values": {"filled_shells": {"Yb 5d": {"electrons_per_atom": 1.0, "centre_eV": -5.66, "lower_mark_eV": -8.1, "upper_mark_eV": -3.6}, "Yb 4f": {"electrons_per_atom": 13.9, "centre_eV": -0.07, "lower_mark_eV": -0.1, "upper_mark_eV": 0.0}, "Ge 4s": {"electrons_per_atom": 0.8, "centre_eV": -11.05, "lower_mark_eV": -15.7, "upper_mark_eV": -7.9}, "Ge 4p": {"electrons_per_atom": 1.2, "centre_eV": -7.12, "lower_mark_eV": -7.7, "upper_mark_eV": -5.0}, "O 2p": {"electrons_per_atom": 5.1, "centre_eV": -6.1, "lower_mark_eV": -8.3, "upper_mark_eV": -4.7}, "S 3p": {"electrons_per_atom": 4.8, "centre_eV": -4.88, "lower_mark_eV": -7.5, "upper_mark_eV": -3.5}}, "shares_within_0.3_eV_of_the_valence_band_top_percent": {"Yb 4f": 99}, "shares_within_0.3_eV_of_the_conduction_band_bottom_percent": {"Ge 4s": 17, "S 3p": 15, "Yb 5d": 10, "O 2p": 5, "Ge 4p": 5, "Yb 4f": 4, "the rest": 46}, "shares_of_the_highest_filled_state_percent": {"Yb 4f": 98, "Yb 5d": 1, "O 2p": 1}, "shares_of_the_lowest_empty_state_percent": {"Ge 4s": 12, "S 3p": 10, "Yb 4f": 5, "O 2p": 5, "the rest": 67}}, "structure": {"cell": {"a": 9.262, "b": 5.567, "c": 5.669, "beta": 121.02}, "sites": [["Li", "4c", 0.2457, 0, 0.669], ["Yb", "2a", 0, 0.0643, 0], ["Ge", "2b", 0, 0.4458, 0.5], ["O", "4c", 0.1263, 0.2648, 0.4194], ["S", "4c", 0.148, 0.6872, 0.8578]], "relaxed_in": "r²SCAN", "starting_structure": "a calculated one from the Open Quantum Materials Database"}, "ground_state": {"method": "r²SCAN", "program": "our DFT code", "energy_above_hull_meV_per_atom": 117, "magnetic_order": "none"}, "notes_on_the_results": {"notes": ["The rest of the states lies in shells that aren't named, such as most elements' outer s, or in no orbital, as between the atoms. At the conduction-band bottom it is so large that the named shells are a poor description. Most metals' empty p shells aren't projected on, so their neighbours' counts and shares take in part of that weight."]}, "run_times": {"this_property": ["Our DFT code, r²SCAN single point with density of states (8 atoms, 294 k-points, 12×12×12 k-mesh for the density of states): 41 s on 16 vCPUs (Intel Xeon)."]}}